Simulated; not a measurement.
{"formula": "AmBr2", "space_group": "Pnma", "property": "magnetic ordering temperature, exchange couplings and magnons", "method": {"name": "r²SCAN+rVV10 fit to collinear orders' energies, with a classical Monte Carlo", "program": "The DFT code and UppASD 6.0.2", "known_error": "Our tests had too few crystals with such spins to give its error."}, "notes": ["The couplings are from the energies of collinear orders, with the relaxed crystal held. 20 runs were made, in cells of up to 24 atoms. The k-meshes have 12 to 30 points.", "The Curie–Weiss temperature is much rougher than an ordering temperature, and can have the wrong sign where couplings compete.", "With the same couplings, quantum spins S would have mean-field and Curie–Weiss temperatures (S + 1)/S times as large as these classical ones.", "The remaining notes are on the crystal's structure and ground state.", "Nearly all the compounds of Am from which the hull is built are copies of like elements' compounds, so a missing competing phase is likelier than usual.", "In our tests against measurement, r²SCAN bound trivalent americium too weakly, by about 0.8 eV for each Am atom, and tetravalent by 0.4. So it can make americium divalent where it really isn't.", "r²SCAN puts the filled 5f levels of americium too high and the empty ones too low, so the real gap may be much wider than r²SCAN's, as it was by 1.5 to 2 eV in our tests of three dioxides.", "With spin–orbit coupling a gap in r²SCAN+rVV10 is usually too narrow, so it needn't be nearer the real one than the gap without.", "r²SCAN+rVV10 can choose the wrong magnetic order, or give one to a crystal that really has none."], "caution": "Some of these results are doubtful; see the notes after them.", "structure": {"cell": {"a": 11.178, "b": 4.524, "c": 7.687}, "sites": [["Am", "4c", 0.1739, 0.25, 0.1329], ["Br", "4c", 0.3822, 0.25, 0.8811], ["Br", "4c", 0.3933, 0.25, 0.3755]], "relaxed_in": "r²SCAN+rVV10", "starting_structure": "a guess, made by putting other elements into another crystal's structure, with its cell estimated from like compounds, by learned potentials and a fit to DFT's volumes"}, "values": {"curie_temperature_K": null}, "ground_state": {"method": "r²SCAN+rVV10", "program": "dft", "energy_above_hull_meV_per_atom": 15, "magnetic_order": "ferromagnetic"}, "notes_on_the_results": {"notes": ["Because of the f moments of Am, none of the figures below is given as a value.", "They are fitted to E = −Σ J e·e over pairs of unit vectors, so a positive J favours parallel spins. There are 7 couplings, out to 7.7 Å, which take in those of longer bonds. The model lacks a coupling between spins two steps apart along a row of neighbours, at 9.0 Å, which no order in a merely doubled cell can show. The fit misses the energies by 0.07 meV per spin, where those energies span 8.8 meV per spin. The spins are Am 7.0 μB, by the orders' net moments. Spin–orbit coupling is left out, and the functional describes the f moments of Am badly, so what follows may be far from the truth.", "The chief couplings in meV, each with the first atom's number of such neighbours: Am–Am +2.17 (2 at 4.52 Å), +0.86 (4 at 4.77 Å), +0.22 (2 at 4.94 Å), +1.06 (2 at 5.87 Å), +0.09 (2 at 7.22 Å), +0.06 (4 at 7.41 Å), +0.11 (2 at 7.69 Å).", "All of one atom's couplings add up to: Am +10.9 meV.", "In the model this order is stable against every small turn, so no spiral, canting or other order lies lower. But the coupling that the model lacks, two steps along a row, can turn such an order into a spiral, and usually lowers the ordering temperature. So a spiral isn't ruled out for the crystal.", "In a classical Monte Carlo (UppASD) it orders at 32 K, against 42 K in mean field. The Curie–Weiss temperature is +42 K for these classical spins.", "Magnons, by UppASD's linear spin-wave theory without anisotropy: their band is 5.0 meV wide, and the stiffness D of ħω = Dq² is 13 meV Å², the geometric mean of three principal values that run from 10 to 16. That is an exchange stiffness A of 0.37 pJ/m.", "The remaining notes are on the crystal's structure and ground state.", "The crystal lies 15 meV per atom above another structure of this formula, one built by analogy with a form of EuBr₂, in space group P4/n."]}, "run_times": {"this_property": ["r²SCAN+rVV10 single point, 7 runs (spin-polarised): from 64 s (12 atoms, 30 k-points) to 3.9 min (24 atoms, 12 k-points) on 4 vCPUs, summing to 13 min.", "r²SCAN+rVV10 single point, 13 runs (24 atoms, spin-polarised): from 27 s to 91 s (both of those: 15 k-points) on 16 vCPUs, summing to 11 min.", "UppASD, classical Heisenberg Monte Carlo temperature scan with the model's ground state and spin waves (4 spins and 36 couplings per cell, supercells of some thousands of spins): 30 s on 16 vCPUs (AMD EPYC).", "Together these used 4.0 vCPU-hours."]}}